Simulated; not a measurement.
{"formula": "Hf3MoFe8", "space_group": "R3m", "property": "magnetocrystalline anisotropy and orbital moments", "method": {"name": "r²SCAN with spin–orbit coupling, in the projected form, by second variation, summed by tetrahedra, without the spins' canting", "program": "dft", "known_error": "On 20 ferromagnetic metals in our tests, given their measured structures and orders, it had the measured easy direction for 16 and the anisotropy constant within a factor of two for 10, but another order can reverse its sign. r²SCAN has no unique form for spins that can tilt. On 60 random magnets with small cells, in the DFT code but with smearing, older PAW data and coarser k-meshes, the spin–orbit part in its multicollinear form, which we trust less, differed from the projected form's by a median of 21%, and had the other sign for 6."}, "notes": ["With so heavy an element, second variation can be a third off a self-consistent result.", "The anisotropy is for 0 K, and includes the dipolar energy. We haven't tested the orbital moments against measurements.", "An element's sites are numbered as they come in the structure.", "The remaining notes are on the crystal's structure and ground state.", "r²SCAN puts the magnetic metals Cr, Fe and Co too low in energy beside many of their compounds, so one that has been made can seem unstable, most of all where that element is among its competing phases.", "r²SCAN can give a metal moments that are too large, or that the real one lacks, and can choose the wrong order."], "values": {"anisotropy_constant_MJ_per_m3": -0.47, "anisotropy_energy_meV_per_magnetic_atom": -0.062, "easy_plane_at_right_angles_to": "c", "direction_is_clear_of_the_k_point_error": true, "field_that_turns_it_out_of_the_plane_T": 1.0, "spin_magnetisation_T": 1.16, "orbital_moments_μB": {"spins along c": {"Hf1": -0.011, "Hf2": -0.043, "Hf3": -0.044, "Mo": -0.046, "Fe1": 0.057, "Fe2": 0.063, "Fe3": 0.045, "Fe4": 0.041}, "spins along a": {"Hf1": -0.026, "Hf2": -0.049, "Hf3": -0.028, "Mo": -0.045, "Fe1": 0.041, "Fe2": 0.04, "Fe3": 0.05, "Fe4": 0.047}}}, "structure": {"cell": {"a": 4.93, "c": 24.152}, "sites": [["Hf", "3a", 0, 0, 0], ["Hf", "3a", 0, 0, 0.1276], ["Hf", "3a", 0, 0, 0.5066], ["Mo", "3a", 0, 0, 0.6287], ["Fe", "3a", 0, 0, 0.3152], ["Fe", "3a", 0, 0, 0.8158], ["Fe", "9b", 0.167, 0.833, 0.3984], ["Fe", "9b", 0.1673, 0.8327, 0.8992]], "relaxed_in": "r²SCAN", "starting_structure": "a calculated one from the Alexandria database"}, "ground_state": {"method": "r²SCAN", "program": "dft", "energy_above_hull_meV_per_atom": 57, "magnetic_order": "ferrimagnetic"}, "notes_on_the_results": {"notes": ["Spin–orbit coupling is added to the collinear state by second variation. In r²SCAN the spin moments within atomic spheres are Hf1 −0.35, Hf2 −0.60, Hf3 −0.46, Mo 0.45, Fe1 2.59, Fe2 2.42, Fe3 2.52, Fe4 2.51 μB. The magnetic atoms are taken to be those of Fe1, Fe2, Fe3 and Fe4.", "The spins lie in the plane at right angles to c. Along c they cost 0.062 meV per magnetic atom more, so K = −0.47 MJ/m³, to within about 0.03 from the k-points and how they are summed.", "In meV per magnetic atom, the energy along a less that along c is made of −0.059 from spin–orbit coupling in second variation with smearing, −0.002 from removing the smearing and −0.001 from the dipolar fields between the atoms (without a sample's shape). Half the change in each element's spin–orbit energy is Hf +0.023, Mo −0.066, Fe −0.025. That splits what two elements cause together equally between them, and would add up to the first part if second order were exact.", "Orbital moments are means over a site's atoms, projected on orthogonalised (Löwdin) atomic orbitals, in second variation, and positive where parallel to the atom's spin.", "As a magnet it has no easy axis, and so no magnetic hardness.", "The dipolar part is summed over the spin density of the run without spin–orbit coupling. It leaves out each atom's field on itself, taking an atom to be all the points that lie nearest to it. With touching spheres as the atoms, it would be +0.000 meV per magnetic atom, in place of −0.001.", "In its projected form, r²SCAN sees the spin density only along the direction that is being tested, so a tilt of the spins away from that direction has no exchange field. Symmetry lets the spins cant when they lie along some of these directions. The projected form leaves out the energy of that canting, which can exceed the whole anisotropy, and reverse its sign.", "The finest k-mesh has 6,912 points. The directions' energies are summed on it by tetrahedra, which have no smearing but converge more slowly with the k-mesh. The density, the spin and orbital moments and the elements' shares have a Gaussian smearing of 0.1 eV. The PAW data and the cutoff, of 561 eV, are the defaults of the DFT code."]}, "run_times": {"this_property": ["r²SCAN single point (12 atoms, 256 k-points, spin-polarised): 53 s on 8 vCPUs (Intel Xeon).", "NumPy and SciPy, dipolar sum over the spin density: 6 s on 8 vCPUs (Intel Xeon).", "r²SCAN single point with force-theorem magnetic anisotropy, continued from the converged state, 2 runs (12 atoms, 256 k-points, spin-polarised): 7.1 min (2,048-point k-mesh for the non-self-consistent bands) and 14 min (6,912-point k-mesh for the non-self-consistent bands) on 8 vCPUs (Intel Xeon).", "Together these used 3.0 vCPU-hours."]}}